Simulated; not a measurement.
{"series": "Permittivity and gap: anatase TiO₂ with n times 2 Lu for Ti and 1 O vacancy, in the lowest arrangement found, stress-free", "what_changes": "the share", "about": "These values are gathered from the members' own records, and the series may have further members that aren't given here. A pair of members is compared in the methods that have both. The methods disagree on it if two put it in opposite orders, each by more than any stated margin, and it's otherwise too close to tell if one is within that margin. Signs are counted likewise. A percentage is null where the mean size is within the margin. Agreement between methods doesn't show that they're right.", "quantities": [{"quantity": "1000 over the mean static permittivity", "methods_and_checks": [{"for": ["n = 0"], "about": "DFT in VASP at 0 K, in small ordered cells, from structures that the learned potential PET-MAD proposed. Each functional has its own relaxations. A ferroelectric cell's permittivity is that of one frozen domain. So a dopant or strain that makes it more polar can lower it here, and yet raise it at room temperature, by bringing the Curie point nearer. No such permittivity has a check against measurements. Of the checks against measurements that bear on such cells, r²SCAN+rVV10 passed 1 and missed 2, as the members' records say."}, {"for": ["n = 1 in 16 formula units, Ti₁₄Lu₂O₃₁", "n = 1 in 12 formula units, Ti₁₀Lu₂O₂₃", "n = 1 in 8 formula units, Ti₆Lu₂O₁₅"], "about": "DFT in VASP at 0 K, in small ordered cells, from structures that the learned potential PET-MAD proposed. Each functional has its own relaxations. A ferroelectric cell's permittivity is that of one frozen domain. So a dopant or strain that makes it more polar can lower it here, and yet raise it at room temperature, by bringing the Curie point nearer. No such permittivity has a check against measurements. Of the checks against measurements that bear on such cells, r²SCAN+rVV10 passed 1 and missed 3, as the members' records say. It missed the check of changes with doping and alloying. A doped cell is one arrangement in one shape of cell, either of which can decide the sign of a change."}], "members": [{"member": "n = 0", "PBEsol": 19.3}, {"member": "n = 1 in 16 formula units, Ti₁₄Lu₂O₃₁", "note": "The anatase cell is at the edge of what counts as that phase, since in the LDA its bonds or its shape have changed by more than the search itself allowed. The anatase cell ends in another form in the LDA than in r²SCAN+rVV10 and PBEsol, so their values are for different structures, in which some distances differ by about 2.0 Å or more, even at one volume. Its own record lists a doubt.", "PBEsol": 20.4}, {"member": "n = 1 in 12 formula units, Ti₁₀Lu₂O₂₃", "note": "By formal charges, its ions' shifts give a polarisation in µC/cm² of 1.8 in r²SCAN+rVV10, 2.1 in PBEsol and 1.7 in the LDA.", "PBEsol": 27.9}, {"member": "n = 1 in 8 formula units, Ti₆Lu₂O₁₅", "note": "Its own record lists a doubt.", "PBEsol": 49.3}]}, {"quantity": "the permittivity between fields of ±1 MV/cm along the most polarisable axis", "methods_and_checks": [{"for": ["n = 0"], "about": "DFT in VASP at 0 K, in small ordered cells, from structures that the learned potential PET-MAD proposed. Each functional has its own relaxations. Of the checks against measurements that bear on such cells, r²SCAN+rVV10 passed none and missed 1, as the members' records say."}, {"for": ["n = 1 in 16 formula units, Ti₁₄Lu₂O₃₁", "n = 1 in 12 formula units, Ti₁₀Lu₂O₂₃", "n = 1 in 8 formula units, Ti₆Lu₂O₁₅"], "about": "DFT in VASP at 0 K, in small ordered cells, from structures that the learned potential PET-MAD proposed. Each functional has its own relaxations. Of the checks against measurements that bear on such cells, r²SCAN+rVV10 passed none and missed 1, as the members' records say. A doped cell is one arrangement in one shape of cell, either of which can decide the sign of a change."}], "members": [{"member": "n = 0", "PBEsol": 62.6}, {"member": "n = 1 in 16 formula units, Ti₁₄Lu₂O₃₁", "note": "The field switches it in PBEsol. The anatase cell is at the edge of what counts as that phase, since in the LDA its bonds or its shape have changed by more than the search itself allowed. The anatase cell ends in another form in the LDA than in r²SCAN+rVV10 and PBEsol, so their values are for different structures, in which some distances differ by about 2.0 Å or more, even at one volume. Its own record lists a doubt.", "PBEsol": 72.7}, {"member": "n = 1 in 12 formula units, Ti₁₀Lu₂O₂₃", "PBEsol": 52.4}, {"member": "n = 1 in 8 formula units, Ti₆Lu₂O₁₅", "note": "Its own record lists a doubt.", "PBEsol": 23.4}]}, {"quantity": "the gap, in eV"}]}